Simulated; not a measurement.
{"formula": "MgZn2O3", "space_group": "Imm2", "property": "doping limits", "method": {"name": "r²SCAN supercells of the charged native defects, at one k-point, corrected for their size, and set against HSE06's band edges", "program": "VASP 6.6.1, with our DFT code for the band edges and the permittivity, and pydefect 0.10.1 for the correction", "known_error": "Where two crystals' limits differed by 0.75 eV or more, the one with the lower value had reached the higher measured carrier density in 26 of 26 p-type pairs, mostly against three oxides, and 36 of 47 n-type ones, and in wide gaps the limits can be too hopeful by 0.7 eV or more."}, "notes": ["The limits are from vacancies of Mg, Zn and O; interstitial Mg, Zn and O; the antisites O on Mg, O on Zn, Mg on O and Zn on O. Net charges are in brackets, with any spin. With its electrons paired, each is taken at its usual charges, or, if it has none, at growing charges of both signs, up to one that is too great for it, and beyond 4 only as far as its ions' full charges lead. Unpaired electrons are tried where one of those states has a level for them. A listed state needn't be the defect's stable one anywhere in the gap, and at a high charge may include carriers that the host traps beside it. The supercell has 54 atoms, and its images lie 9.6 Å apart. There, at one mean-value k-point, away from Γ, VASP relaxed 75 defect structures with PBEsol, and then, with r²SCAN, each defect's best at each charge that it held. A relaxation stops, often at its first step in the second functional, once it is predicted to gain under 4 meV more in the first or 8 meV in the second, and that gain is counted. One that runs out of steps may have up to 50 meV left. The size correction (after Kumagai and Oba) uses a static permittivity of 7.5 to 7.8 by axis.", "A limit is the Fermi level at which the first of these native defects costs nothing, and says nothing of whether a dopant dissolves or is shallow.", "The remaining notes are on the crystal's structure and ground state.", "The gap of an oxide of Zn, Cd, In or tetravalent Sn in r²SCAN is often half the real one."], "caution": "Some of these results are doubtful; see the notes after them.", "values": {"host_band_gap_eV": 3.21, "p_type_limit_above_valence_band_eV": -0.03, "n_type_limit_below_conduction_band_eV": -1.63, "growth_for_these_limits": "the best for each doping"}, "structure": {"cell": {"a": 3.231, "b": 9.662, "c": 4.536}, "sites": [["Mg", "2a", 0, 0, 0], ["Zn", "4d", 0, 0.3333, 0.9961], ["O", "2b", 0, 0.5, 0.7443], ["O", "4d", 0, 0.1656, 0.7481]], "relaxed_in": "r²SCAN", "starting_structure": "a calculated one from the Alexandria database"}, "ground_state": {"method": "r²SCAN", "program": "our DFT code", "energy_above_hull_meV_per_atom": 47, "magnetic_order": "none"}, "notes_on_the_results": {"notes": ["Aligned by the mean electrostatic potential, HSE06's valence-band top lies 0.91 eV below r²SCAN's, and its conduction-band bottom 0.31 eV above r²SCAN's, whose gap is 1.98 eV with the supercell's settings. The chemical potentials are bounded by the crystal's competing phases, calculated in our DFT code with r²SCAN at 0 K, and by O₂ at 1000 K and 1 bar, with free energies from CODATA and the NIST-JANAF tables. Any lower form of its own formula is ignored. These energies put the crystal 47 meV per atom above its competing phases of other formulas, so it is taken as level with them, which narrows the chemical potentials' range or fixes them.", "p-type limit: −0.03 eV, counted from the valence-band top into the gap, and so inside the band. Only with the Fermi level there would the O vacancy (2+) cost nothing. In a gap this wide, the error in that edge leaves it open whether p-type doping is hindered. This is with chemical potentials, counted from the elements at 0 K, of −4.85 eV for Mg, −2.17 eV for Zn and −1.10 eV for O, in equilibrium with O₂ gas at 1000 K and 1 bar, solid MgO from the Materials Project and solid ZnO from the Materials Project.", "In that growth, with the Fermi level at the valence-band top, the formation energies, in the order in which the donors would pin it, are 0.06 eV for the O vacancy (2+), 0.37 eV for interstitial Zn (2+), 0.71 eV for interstitial Mg (2+), 2.84 eV for Zn on O (4+), 2.47 eV for Zn on O (3+, spin 1/2), 3.31 eV for Mg on O (4+), 3.76 eV for Mg on O (3+, spin 1/2), 2.81 eV for Zn on O (2+), 1.77 eV for the O vacancy (+, spin 1/2), 4.41 eV for O on Mg (2+, spin 1), 4.63 eV for Mg on O (2+), 4.73 eV for O on Mg (+, spin 1/2) and 5.14 eV for O on Zn (+, spin 1/2). Where a defect costs more at a greater charge, by these energies it never takes that charge with the Fermi level in the gap. Around the O vacancy (2+), its nearest Mg (at first 1.97 Å away) moves about 0.35 Å outwards, and its 3 nearest Zn (at first 1.98 Å away) move about 0.4 Å outwards.", "n-type limit: −1.63 eV, counted from the conduction-band bottom into the gap, and so inside the band. Only with the Fermi level there would the Mg vacancy (2−) cost nothing. This is with chemical potentials, counted from the elements at 0 K, of −2.67 eV for Mg, 0.00 eV for Zn and −3.27 eV for O, in equilibrium with elemental Zn, solid MgO from the Materials Project and solid ZnO from the Materials Project.", "In that growth, with the Fermi level at the conduction-band bottom, the formation energies, in the order in which the acceptors would pin it, are 3.26 eV for the Mg vacancy (2−), 3.42 eV for the Zn vacancy (2−), 4.91 eV for interstitial O (2−), 11.32 eV for O on Zn (4−), 11.36 eV for O on Mg (4−), 9.43 eV for O on Zn (3−, spin 1/2), 9.59 eV for O on Mg (3−, spin 1/2), 7.90 eV for O on Zn (2−), 8.17 eV for O on Mg (2−), 4.35 eV for the Mg vacancy (−, spin 1/2), 4.58 eV for the Zn vacancy (−, spin 1/2), 4.76 eV for interstitial O (−, spin 1/2), 8.39 eV for O on Mg (−, spin 1/2), 8.47 eV for Mg on O (−, spin 1/2) and 8.65 eV for O on Zn (−, spin 1/2). Where a defect costs more at a greater charge, by these energies it never takes that charge with the Fermi level in the gap. Around the Mg vacancy (2−), its 4 nearest O (at first 1.96 Å away) move about 0.15 Å outwards.", "HSE06 often falls short in a gap this wide. DD-RSH-CAM, a hybrid whose exact exchange follows the crystal's screening in r²SCAN, puts the band edges 4.9 eV apart, by our DFT code and without spin–orbit coupling. In oxides that is often 0.5 eV or more too wide. With its edges in place of HSE06's, the same defects would give a p-type limit of 1.35 eV and an n-type limit of −1.31 eV. In our tests on four oxides and nitrides, published n-type limits lay within about 0.2 eV of DD-RSH-CAM's, and three p-type ones between the two hybrids'.", "O on Mg (4+), O on Mg (3+), O on Zn (2+), O on Zn (4+) and O on Zn (3+) are left out, since each doesn't hold that charge here, and takes electrons from the valence band or from distant atoms. Mg on O (2−), Zn on O (2−), Zn on O (4−), Zn on O (−) and Zn on O (3−) are left out, since each doesn't hold that charge here, and gives electrons to the conduction band or to distant atoms. Whether a defect holds a charge was tested only in PBEsol or r²SCAN, so a state that is left out might be held with the Fermi level between r²SCAN's band edge and HSE06's. Both limits lie beyond r²SCAN's own band edges, so such a state could pin the Fermi level sooner. A hole or an electron in a wide orbital that is made of a band's own states is taken to move with that band's edge from r²SCAN to HSE06. The formation energies above include that change, which is 0.63 eV for Mg on O (−, spin 1/2). Far inside a band, a charge state that wasn't calculated can form first. So may one that the defect doesn't hold at the band's edge. Such a limit can therefore be too hopeful, by up to about 1 eV."]}, "run_times": {"this_property": ["Our DFT code, r²SCAN single point (6 atoms, 128 k-points): 6 s on 4 vCPUs (AMD EPYC).", "Our DFT code, HSE06 single point with band energies (6 atoms, 135 k-points, bands at 1 k-point): 20 s on 16 vCPUs (AMD EPYC).", "Our DFT code, r²SCAN single point with band energies (6 atoms, 243 k-points, bands at 4 k-points): 9 s on 4 vCPUs (AMD EPYC).", "Our DFT code, r²SCAN DFPT Γ-point phonons, permittivity and Born charges with their ground state (6 atoms, 192 k-points, further k-points of its own for the field's response): 48 s on 4 vCPUs (Intel Xeon 6975P-C).", "pydefect, finite-size charge corrections, 107 runs: 2 to 4 s each on 4 vCPUs (AMD EPYC), summing to 4.9 min.", "Our DFT code, r²SCAN DFPT permittivity and Born charges with their ground state (6 atoms, 192 k-points, further k-points of its own for the field's response): 43 s on 4 vCPUs (AMD EPYC).", "Our DFT code, RPA@r²SCAN dielectric matrix at one q-point with its ground state (6 atoms, 9 k-points, 635 empty bands, 150 eV screening cutoff): 15 s on 4 vCPUs (AMD EPYC).", "Our DFT code, DD-RSH-CAM single point (6 atoms, 135 k-points): 20 s on 16 vCPUs (AMD EPYC).", "Our DFT code, DD-RSH-CAM's screened stand-in single point with band energies (6 atoms, 135 k-points, bands at 1 k-point): 29 s on 16 vCPUs (AMD EPYC).", "Its runs, timed or not, include those on the perfect crystal, and any on an element, but not those behind its hull of competing phases."]}}